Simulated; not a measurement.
{"material": "amorphous As₃₇Ga₂₃S₄₀", "family": "infrared chalcogenide glasses", "design": {"base": "S", "second": "As", "second_percent": 37, "third": "Ga", "third_percent": 23, "fourth": null, "fourth_percent": 0}, "nominal_atomic_percent": {"As": 37.0, "Ga": 23.0, "S": 40.0}, "method": "One cell of this glass, which learned potentials quenched from the melt and DFT then relaxed. One cell's values scatter about the glass's. The melts were cooled under a load, which was chosen to bring six trial glasses near their measured densities. So fast a quench leaves more disorder than a real glass has, and the composition may really crystallise or unmix. VASP then calculated the cells in r²SCAN+rVV10 at one k-point, without spin. A cell counts as relaxed if no force is over 0.15 eV/Å. A learned potential proposes how the ions follow a strain or a field, and directions in which it slides are pinned. That can leave one cell's modulus a fifth too high. The moduli are Voigt's averages, an upper bound. Neighbours are counted within 0.4 Å of the sum of their covalent radii but not across four-membered rings, and their means are over the atoms. The mean bond length averages each kind of bond's median. The formation energy is from the elements' crystals and molecules, whose runs had their own cutoff and k-meshes, with no correction. The electrons' responses are plain r²SCAN's. The spectrum is of independent electrons on a finer mesh, with the empty bands raised by HSE06's shift. Tauc's line is fitted where α is 100,000 to 400,000 per cm. The index is at 1550 nm, from that spectrum alone. The index leaves out the defects' absorption, below the Tauc gap or under 0.25 eV in r²SCAN. A nearly gapless cell's index can be a fifth from the others'.", "check_against_measurements": {"summary": "Against measurements on chalcogenide films and glasses, this method's mean error, and its root-mean-square error in a change, were: density 3% low and 4% (32 cases, and 1 with no value); Young's modulus 14% low and 20% (32 cases); index 7% high and 11% (18 cases); dielectric constant κ 4% high and 24% (8 cases, and 2 with no value); Tauc gap 22% low and 29% (27 cases). Over amorphous materials of all sorts, they were 1% high and 2% for 50 bond lengths, and 1% high and 13% for 53 coordination numbers. Between like materials the Tauc gap did no better than predicting no change. There were too few cases to judge dielectric constant κ. No formation energy or thermal conductivity was compared.", "properties": {"density": {"bar": "met", "least_change_taken_as_resolved": "10%"}, "Young's modulus": {"bar": "missed, with an error in a change of 20%, against a bar of 13% and 44% for predicting no change", "least_change_taken_as_resolved": "22%"}, "refractive index": {"bar": "missed, with an error in a change of 11%, against a bar of 3.5% and 22% for predicting no change", "least_change_taken_as_resolved": "13%"}, "mean bond length": {"bar": "missed, with an error in a change of 2.7% among films, against a bar of 2% and 22% for predicting no change", "least_change_taken_as_resolved": "4%"}, "mean coordination number": {"bar": "missed, with an error in a change of 13% (15% among films), against a bar of 10% and 69% for predicting no change", "least_change_taken_as_resolved": "17%"}}, "failed": {"Tauc gap, between like materials": "an error in a change of 29%, against a bar of 9% and 24% for predicting no change"}}, "atoms_in_the_cell": {"As": 37, "Ga": 23, "S": 40}, "density_g_per_cm3": 3.889, "youngs_modulus_gpa": 37.003, "mean_coordination": 3.02, "mean_bond_length_angstrom": 2.364, "formation_energy_ev_per_atom": -0.323, "refractive_index": 2.881, "tauc_gap_ev": 1.459, "bulk_modulus_gpa": 27.359, "shear_modulus_gpa": 14.516, "hse06_gap_between_levels_at_gamma_ev": 0.546, "failures": ["It gave no response to a field. The electrons didn't reach self-consistency."], "structure_from_the_learned_potential": {"cubic_cell_side_angstrom": 13.462, "positions_angstrom": {"As": [[3.305, 9.749, 7.171], [4.518, 7.648, 6.585], [4.892, 12.151, 0.76], [2.733, 1.43, 2.942], [3.114, 6.34, 4.979], [10.725, 11.079, 1.91], [2.128, 2.147, 5.492], [0.08, 2.169, 7.386], [6.33, 3.535, 11.65], [1.41, 0.137, 8.079], [1.8, 12.627, 2.237], [7.333, 3.54, 5.251], [8.48, 10.906, 0.936], [3.183, 2.595, 9.368], [5.243, 1.715, 10.388], [4.207, 3.608, 12.895], [11.39, 2.197, 8.781], [11.433, 1.478, 6.393], [1.595, 8.44, 8.348], [10.995, 0.543, 12.165], [3.777, 3.447, 7.003], [2.044, 10.192, 5.089], [8.417, 8.46, 0.194], [2.956, 4.551, 10.929], [1.272, 7.914, 4.77], [11.48, 12.277, 8.578], [2.765, 13.326, 0.028], [2.024, 5.175, 6.909], [3.257, 6.612, 8.486], [13.157, 10.461, 5.813], [12.501, 0.495, 10.106], [5.21, 1.738, 2.154], [13.188, 8.067, 6.708], [3.364, 11.159, 12.626], [0.224, 11.399, 8.006], [3.871, 11.322, 2.858], [0.568, 4.168, 11.558]], "Ga": [[8.328, 12.337, 10.487], [10.412, 9.376, 3.574], [12.679, 1.734, 1.777], [11.463, 4.684, 9.046], [6.219, 5.238, 1.904], [0.07, 8.028, 2.544], [7.835, 10.819, 4.895], [7.963, 5.462, 9.211], [7.076, 1.848, 8.806], [2.171, 9.372, 0.292], [0.23, 6.219, 12.885], [10.143, 13.221, 3.034], [6.094, 11.936, 7.722], [11.73, 10.846, 10.518], [11.22, 3.838, 5.672], [0.599, 8.95, 10.601], [7.304, 8.879, 9.529], [7.303, 1.028, 5.041], [12.455, 5.136, 2.596], [9.268, 3.248, 2.012], [5.841, 8.54, 2.128], [5.028, 11.046, 10.724], [10.638, 7.27, 11.245]], "S": [[8.146, 7.401, 8.123], [8.869, 0.939, 9.848], [8.085, 4.704, 0.791], [6.398, 6.883, 3.45], [3.546, 9.068, 2.227], [10.925, 5.547, 7.089], [6.12, 5.457, 10.519], [9.289, 9.21, 5.426], [0.329, 9.925, 1.433], [8.948, 12.875, 5.048], [8.887, 8.789, 11.451], [2.538, 0.031, 6.103], [9.87, 5.195, 10.634], [1.371, 2.626, 1.675], [11.499, 7.359, 3.293], [4.309, 12.299, 9.035], [10.16, 11.813, 11.954], [6.222, 8.382, 13.396], [11.451, 3.661, 1.172], [5.171, 8.881, 10.124], [8.8, 1.079, 1.741], [4.33, 5.489, 0.636], [12.719, 0.206, 0.061], [11.868, 8.605, 9.791], [8.046, 10.968, 8.651], [5.621, 0.204, 3.697], [8.142, 3.606, 7.848], [9.314, 4.126, 4.209], [13.114, 4.337, 4.514], [0.888, 6.067, 1.664], [12.081, 0.763, 3.714], [1.879, 7.739, 12.104], [11.678, 7.16, 13.188], [6.225, 0.666, 7.035], [0.357, 11.02, 11.392], [6.684, 11.982, 11.902], [0.003, 5.461, 9.779], [5.591, 3.571, 3.447], [7.02, 10.51, 2.69], [5.823, 10.74, 5.857]]}}, "structure_relaxed_by_dft": {"cubic_cell_side_angstrom": 13.419, "positions_angstrom": {"As": [[3.408, 9.672, 7.236], [4.599, 7.565, 6.635], [4.923, 12.07, 0.804], [2.719, 1.356, 2.923], [3.224, 6.334, 4.949], [10.679, 11.002, 1.845], [2.1, 2.174, 5.385], [0.032, 2.311, 7.298], [6.215, 3.475, 11.702], [1.386, 0.312, 8.041], [1.757, 12.486, 2.285], [7.272, 3.486, 5.027], [8.403, 10.911, 0.91], [3.17, 2.537, 9.291], [5.161, 1.611, 10.306], [4.109, 3.508, 12.982], [11.294, 2.27, 8.76], [11.327, 1.532, 6.404], [1.679, 8.356, 8.38], [10.991, 0.578, 12.136], [3.774, 3.418, 6.983], [2.118, 10.164, 5.174], [8.372, 8.479, 0.195], [2.88, 4.427, 10.958], [1.345, 7.893, 4.752], [11.539, 12.275, 8.561], [2.735, 13.19, 0.073], [2.102, 5.193, 6.903], [3.324, 6.537, 8.574], [13.191, 10.417, 5.916], [12.486, 0.572, 10.072], [5.178, 1.59, 2.118], [13.251, 7.983, 6.726], [3.413, 11.039, 12.646], [0.375, 11.39, 8.104], [3.88, 11.242, 2.901], [0.469, 4.104, 11.483]], "Ga": [[8.355, 12.422, 10.412], [10.299, 9.291, 3.469], [12.652, 1.701, 1.741], [11.382, 4.764, 8.983], [6.165, 5.218, 1.845], [0.07, 7.976, 2.566], [7.825, 10.762, 4.886], [7.869, 5.502, 9.303], [7.056, 1.921, 8.769], [2.211, 9.218, 0.317], [0.236, 6.156, 12.844], [10.133, 13.122, 2.998], [6.072, 11.967, 7.682], [11.703, 10.815, 10.488], [11.123, 3.883, 5.608], [0.618, 8.86, 10.582], [7.331, 8.949, 9.53], [7.298, 0.97, 4.951], [12.375, 5.106, 2.537], [9.236, 3.163, 1.897], [5.837, 8.483, 2.129], [5.019, 11.108, 10.705], [10.611, 7.289, 11.203]], "S": [[8.065, 7.406, 8.142], [8.886, 1.114, 9.848], [7.937, 4.529, 0.619], [6.494, 6.812, 3.413], [3.534, 8.972, 2.295], [10.81, 5.618, 7.01], [6.06, 5.457, 10.716], [9.259, 9.124, 5.381], [0.327, 9.837, 1.367], [8.96, 12.803, 5.047], [8.902, 8.863, 11.418], [2.443, 0.073, 6.046], [9.827, 5.21, 10.649], [1.388, 2.578, 1.642], [11.443, 7.278, 3.294], [4.239, 12.309, 8.972], [10.126, 11.844, 11.907], [6.174, 8.342, 13.338], [11.41, 3.611, 1.072], [5.191, 8.937, 10.125], [8.696, 0.996, 1.729], [4.252, 5.479, 0.629], [12.689, 0.112, 0.077], [11.841, 8.581, 9.717], [8.043, 11.03, 8.6], [5.478, 0.16, 3.788], [7.96, 3.757, 7.845], [9.259, 4.152, 4.026], [13.044, 4.311, 4.472], [0.895, 6.004, 1.664], [12.046, 0.744, 3.68], [1.94, 7.616, 12.047], [11.679, 7.194, 13.14], [6.233, 0.727, 6.995], [0.378, 10.94, 11.374], [6.637, 12.236, 11.791], [0.029, 5.453, 9.687], [5.549, 3.503, 3.397], [6.964, 10.487, 2.688], [5.793, 10.743, 5.831]]}}, "run_times": ["melt and quench on a learned NEP in LAMMPS, and an anneal on PET-MAD-S 1.6, 6 runs (100 atoms): 789 to 1,328 s each on 4 vCPUs (AMD EPYC, Intel Xeon).", "r²SCAN+rVV10 relaxation in VASP, 6 runs (100 atoms): 342 to 1,153 s each on 16 vCPUs (AMD EPYC, Intel Xeon).", "r²SCAN response to a field in VASP, 2 runs (100 atoms): 1,699 to 6,613 s each on 16 vCPUs (AMD EPYC).", "r²SCAN+rVV10 force constants in VASP, 2 runs (100 atoms): 576 to 655 s each on 16 vCPUs (AMD EPYC).", "r²SCAN+rVV10 elastic constants in VASP, 6 runs (100 atoms): 638 to 1,183 s each on 16 vCPUs (AMD EPYC, Intel Xeon).", "HSE06 levels in VASP, 4 runs (100 atoms): 125 to 176 s each on 16 vCPUs (AMD EPYC, Intel Xeon).", "r²SCAN optical spectrum in VASP, 4 runs (100 atoms): 381 to 569 s each on 16 vCPUs (AMD EPYC).", "r²SCAN response to a field in VASP, with no result, 2 runs: 101 to 4,638 s each on 16 vCPUs (AMD EPYC, Intel Xeon)."]}